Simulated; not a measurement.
{"formula": "Ti8C3ON3", "space_group": "R-3m", "property": "orbital make-up of the electronic states", "method": {"name": "r²SCAN, with Löwdin's projections of the states", "program": "our DFT code", "known_error": "In our tests on 61 crystals, our DFT code and VASP agreed within 0.05 eV on a centre and 1 point on a share nine times in ten, but another choice of orbitals often changes a share by 10 to 60% of itself, and typically moves a centre by 0.1 eV, or by 0.3 for an early metal's d and 0.7 for a metal's p."}, "notes": ["Our DFT code projects the states on free atoms' orbitals, made orthogonal by Löwdin's method, and our own script averages over energy, so counts and shares are approximate.", "A shell's centre is the mean energy of the middle 80% of its filled states, over all its element's atoms, and its marks are the means around their 10% and 90% points. Its count includes its share of the bonds, so a formally empty shell has one too.", "What a shell has below the lowest energy that is counted, as in the 2s bands of N, O and F, is left out, so its count can be short.", "Energies are from the Fermi level, and states are counted down to −12 eV. A shell may have gaps between its marks, so its centre is a mean and needn't be a level. Weight in a distant band can pull a mark far out, and the centre too.", "Densities of states are of both spins, and are converged to about 5%, except beside narrow peaks and in dips. Those at the Fermi level are averaged over about 0.1 eV, so beside a steep edge they take in its tail.", "The rest of the states lies in shells that aren't named, such as most elements' outer s, or in no orbital, as between the atoms. Most metals' empty p shells aren't projected on, so their neighbours' counts and shares take in part of that weight."], "structure": {"cell": {"a": 6.042, "c": 14.72}, "sites": [["Ti", "6c", 0, 0, 0.2485], ["Ti", "18h", 0.1652, 0.8348, 0.5824], ["C", "9d", 0.5, 0, 0.5], ["O", "3b", 0, 0, 0.5], ["N", "9e", 0.5, 0, 0]], "relaxed_in": "r²SCAN", "starting_structure": "a calculated one from the Alexandria database"}, "values": {"filled_shells": {"Ti 3d": {"electrons_per_atom": 2.6, "centre_eV": -3.43, "lower_mark_eV": -7.4, "upper_mark_eV": -0.5}, "C 2p": {"electrons_per_atom": 3.4, "centre_eV": -3.88, "lower_mark_eV": -5.7, "upper_mark_eV": -2.3}, "O 2p": {"electrons_per_atom": 4.9, "centre_eV": -8.06, "lower_mark_eV": -8.3, "upper_mark_eV": -6.6}, "N 2p": {"electrons_per_atom": 4.2, "centre_eV": -5.25, "lower_mark_eV": -6.5, "upper_mark_eV": -3.1}}, "states_at_the_fermi_level_per_eV_per_atom": 0.58, "mean_states_per_eV_per_atom_in_ranges_from_the_fermi_level": {"−1.5 to 0 eV": 0.28, "−0.3 to 0 eV": 0.36, "0 to 0.3 eV": 0.59, "0 to 1.5 eV": 0.61}, "shares_at_the_fermi_level_percent": {"Ti 3d": 88, "N 2p": 5, "C 2p": 4, "O 2p": 1, "the rest": 3}, "states_at_the_fermi_level_per_eV_per_atom_of_its_element": {"Ti 3d": 0.95, "C 2p": 0.11, "O 2p": 0.068, "N 2p": 0.14}}, "ground_state": {"method": "r²SCAN", "program": "our DFT code", "energy_above_hull_meV_per_atom": 75, "magnetic_order": "none"}, "notes_on_the_results": {"notes": ["Within 1.5 eV of the Fermi level the density of states, per eV and atom and averaged over about 0.1 eV, is highest (0.90) at the upper end of that range. Within 1.5 eV of the Fermi level it is lowest (0.15) at −1.05 eV."]}, "run_times": {"this_property": ["Our DFT code, r²SCAN single point with density of states (15 atoms, 7×7×7 k-mesh, 13×13×13 k-mesh for the density of states): 13 s on 16 vCPUs (AMD EPYC)."]}}